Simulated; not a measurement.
{"formula": "C10H6Br2O2", "space_group": "P2_1/c", "property": "Bader charges", "method": {"name": "r²SCAN+rVV10, with Bader's analysis of the density", "program": "our DFT code", "known_error": "In our tests on over 100 crystals, our DFT code's and VASP's mean charges of an element differed by 0.01 e in the median, and by about 0.3 e at most, in perchlorates, where our DFT code's match a calculation with all the electrons."}, "notes": ["Sites are numbered by element in the order of the structure's list, and are given only where an element's atoms differ by 0.05 e or more.", "A Bader charge is not an oxidation state: in a salt it's usually smaller, and in an alloy it also counts how the atoms share the space.", "Our own script averages the atoms' charges, and gives any maximum of the density on a bond between two like atoms of a non-metal or metalloid to those atoms.", "The remaining notes are on the crystal's structure and ground state.", "In a crystal of molecules, the gap in r²SCAN+rVV10 was typically 35 to 45% narrower than by G₀W₀ in our tests."], "values": {"mean_charges_e": {"C": 0.19, "H": 0.1, "O": -1.2, "Br": -0.05}, "charges_of_unlike_sites_e": {"C1": 1.0, "C2": -0.02, "C3": -0.01, "C4": -0.03, "C5": 0.02, "C6": -0.03, "C7": 0.44, "C8": 0.01, "C9": 0.52, "C10": -0.02, "H1": 0.06, "H2": 0.14, "H3": 0.09, "H4": 0.09, "H5": 0.09, "H6": 0.14, "Br1": -0.02, "Br2": -0.07}, "mean_basin_volumes_Å3": {"C": 10.0, "H": 6.2, "O": 15.4, "Br": 34.1}}, "structure": {"cell": {"a": 8.094, "b": 10.114, "c": 11.793, "beta": 96.96}, "sites": [["C", "4e", -0.0047, 0.2165, 0.4664], ["C", "4e", 0.0238, 0.0263, 0.2109], ["C", "4e", 0.0388, 0.1565, 0.9187], ["C", "4e", 0.071, 0.5901, 0.6632], ["C", "4e", 0.1238, 0.1598, 0.5474], ["C", "4e", 0.1341, 0.5795, 0.3235], ["C", "4e", 0.1945, 0.1, 0.9528], ["C", "4e", 0.2436, 0.5178, 0.406], ["C", "4e", 0.2702, 0.2231, 0.5754], ["C", "4e", 0.4066, 0.1648, 0.6546], ["H", "4e", 0.109, 0.0766, 0.2747], ["H", "4e", 0.1055, 0.0628, 0.5827], ["H", "4e", 0.193, 0.6331, 0.6869], ["H", "4e", 0.1717, 0.6699, 0.2848], ["H", "4e", 0.3651, 0.559, 0.4345], ["H", "4e", 0.371, 0.0687, 0.6847], ["O", "4e", 0.1391, 0.6608, 0.0633], ["O", "4e", 0.3072, 0.1585, 0.0332], ["Br", "4e", 0.3951, 0.6406, 0.9223], ["Br", "4e", 0.4596, 0.2252, 0.2911]], "relaxed_in": "r²SCAN+rVV10", "starting_structure": "a measured one from the Crystallography Open Database"}, "ground_state": {"method": "r²SCAN+rVV10", "program": "our DFT code", "energy_above_hull_meV_per_atom": 286, "magnetic_order": "none"}, "notes_on_the_results": {"notes": ["The remaining notes are on the crystal's structure and ground state.", "Its volume ends 6% smaller than in the measured structure from which it began. The calculation leaves out thermal and zero-point expansion."]}, "run_times": {"this_property": ["Our DFT code, r²SCAN+rVV10 single point with Bader charges (80 atoms, 40 k-points): 30 s on 16 vCPUs (AMD EPYC)."]}}